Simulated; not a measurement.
{"formula": "C9H11NOS", "space_group": "P-1", "property": "band gap under pressure", "method": {"name": "r²SCAN+rVV10, from cells of slightly less and more volume with the shape and atoms relaxed, at 0 K", "program": "dft", "known_error": "In our tests of r²SCAN on nine mostly stiff crystals without moments, the gap's dE/d ln V was on average 1.0 eV from the measured one and its dE/dP 7 meV per GPa, though a soft crystal's error per GPa can be many times that."}, "notes": ["Its molecules, chains or layers are only weakly bound to one another, so the modulus, and any slope per GPa, is rough.", "The remaining notes are on the crystal's structure and ground state.", "In a crystal of molecules, the gap in r²SCAN+rVV10 was typically 35 to 45% narrower than by G₀W₀ in our tests."], "values": {"gap_slope_with_pressure_meV_per_GPa": -134, "gap_slope_with_log_volume_eV": 1.43, "least_direct_gap_slope_with_log_volume_eV": 1.12, "hydrostatic_bulk_modulus_GPa": 10.7}, "structure": {"cell": {"a": 6.84, "b": 7.84, "c": 9.152, "alpha": 112.22, "beta": 102.69, "gamma": 99.05}, "sites": [["C", "2i", 0.0173, 0.0795, 0.2791], ["C", "2i", 0.0776, 0.3107, 0.6099], ["C", "2i", 0.1086, 0.7168, 0.5081], ["C", "2i", 0.1352, 0.8343, 0.6734], ["C", "2i", 0.1981, 0.1048, 0.3989], ["C", "2i", 0.2273, 0.2187, 0.5646], ["C", "2i", 0.2712, 0.6216, 0.4571], ["C", "2i", 0.2731, 0.5749, 0.8854], ["C", "2i", 0.3792, 0.2648, 0.0734], ["H", "2i", -0.0047, -0.0094, 0.1496], ["H", "2i", -0.0164, 0.4186, 0.8234], ["H", "2i", 0.2081, 0.4663, 0.3932], ["H", "2i", 0.2787, 0.8582, 0.7663], ["H", "2i", 0.3165, 0.0354, 0.3637], ["H", "2i", 0.2645, 0.3049, 0.1362], ["H", "2i", 0.3295, 0.6667, 0.3717], ["H", "2i", 0.3334, 0.2584, 0.9494], ["H", "2i", 0.365, 0.2363, 0.6596], ["H", "2i", 0.4027, 0.6543, 0.564], ["H", "2i", 0.3993, 0.1265, 0.0661], ["O", "2i", 0.4317, 0.5877, 0.8253], ["N", "2i", 0.1061, 0.4318, 0.7783], ["S", "2i", 0.2748, 0.7233, 0.0745]], "relaxed_in": "r²SCAN+rVV10", "starting_structure": "a measured one from the Crystallography Open Database"}, "ground_state": {"method": "r²SCAN+rVV10", "program": "dft", "energy_above_hull_meV_per_atom": 166, "band_gap_eV": 3.51, "magnetic_order": "none"}, "notes_on_the_results": {"notes": ["With 2% less and more volume (steps of 0.02 in ln V), and the shape and atoms relaxed, the pressure changes by +0.23 and −0.19 GPa, which is a bulk modulus of 10.7 GPa. Each 1% of volume changes a by 0.29%, b by 0.55% and c by 0.22%, and the angles too.", "The r²SCAN+rVV10 gap changes by −28 meV when squeezed and by +29 meV when stretched, so dE/d ln V is 1.43 eV and dE/dP is −133.6 meV per GPa.", "The least direct gap changes by −22 meV when squeezed and by +23 meV when stretched, so its dE/d ln V is 1.12 eV and its dE/dP is −105.0 meV per GPa.", "The remaining notes are on the crystal's structure and ground state.", "Its volume ends 7% smaller than in the measured structure from which it began. The calculation leaves out thermal and zero-point expansion."]}, "run_times": {"this_property": ["r²SCAN+rVV10 relaxation in a fixed cell, 11 runs (46 atoms, 96 k-points): from 21 s (4 steps) to 86 s (10 steps) on 16 vCPUs, summing to 8.5 min.", "r²SCAN+rVV10 single point with band energies, 3 runs (46 atoms, 36 k-points): from 9 s to 19 s (both of those: bands at 54 k-points) on 16 vCPUs, summing to 40 s.", "Together these used 2.5 vCPU-hours."]}}